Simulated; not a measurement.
{"formula": "CoPdB", "space_group": "Fdd2", "property": "magnetic ground state among collinear orders", "method": {"name": "r²SCAN", "program": "dft", "known_error": "On metals of V to Ni other than oxides and halides in our tests, it told rightly whether a magnet has a net moment or is an antiferromagnet in 82 of 96, made strong magnets' net moments 14% too large on average, and gave moments to 13 of 22 that have no magnetic order. Its competing phases and elements may have used any of our builds. Put on one zero, their energies agreed within 0.13 meV per atom in nine of ten, but about one magnetic run in fifty ended in another state."}, "notes": ["The moments are spins alone, and a site's is that within a sphere whose radius is about 0.4 of its atom's shortest bond.", "Moments that are too large can reverse the polarisation's sign, as they do in iron.", "r²SCAN puts the magnetic metals Cr, Fe and Co too low in energy beside many of their compounds, so one that has been made can seem unstable, most of all where that element is among its competing phases.", "In our tests r²SCAN made most magnetic metals' net moments too large, a few by over half. A weak moment can be several times too large, and even a large one may not be real."], "caution": "Some of these results are doubtful; see the notes after them.", "structure": {"cell": {"a": 8.426, "b": 9.675, "c": 6.282}, "sites": [["Co", "16b", 0.0186, 0.1274, 0], ["Pd", "16b", 0.0831, 0.121, 0.5809], ["B", "16b", 0.0649, 0.2329, 0.2713]], "relaxed_in": "r²SCAN", "starting_structure": "a calculated one from the Alexandria database"}, "values": {"magnetic_order": "ferromagnetic", "kind_of_order_is_decided_in_this_method": true, "net_moment_μB_per_formula_unit": 0.6, "magnetisation_T": 0.22, "site_moments_μB": {"Co": 0.7, "B": -0.07}, "spin_polarisation_at_fermi_level_percent": -36, "list_of_orders": [{"order": "parallel spins", "energy_meV_per_magnetic_atom": 0}, {"order": "spins opposed in none of the Co–Co pairs at 2.49 Å, 1/4 at 2.63 Å and half at 3.95 Å", "energy_meV_per_magnetic_atom": 8.5}, {"order": "spins opposed in none of the Co–Co pairs at 2.49 Å, half at 2.63 Å and all at 3.95 Å", "energy_meV_per_magnetic_atom": 14.7}, {"order": "spins opposed in half of the Co–Co pairs at 2.49 Å, none at 2.63 Å and half at 3.95 Å", "energy_meV_per_magnetic_atom": 15.9}, {"order": "spins opposed in all of the Co–Co pairs at 2.49 Å, none at 2.63 Å and all at 3.95 Å (0.6 μB on Co)", "energy_meV_per_magnetic_atom": 25}]}, "ground_state": {"method": "r²SCAN", "program": "dft", "energy_above_hull_meV_per_atom": 144}, "notes_on_the_results": {"notes": ["By their coarse meshes of k-points, the list's energies can be several meV off.", "The polarisation is averaged over about 0.1 eV, and is negative since it favours the minority spin.", "This is the lowest state found from 12 collinear starts. The list's distances and energies, per Co, are from rougher runs with fewer k-points, on the structure relaxed from parallel spins. With the two compared states relaxed and with the full k-points, the best other state of short period (spins opposed in none of the pairs at 2.49 Å, half at 2.63 Å and all at 3.95 Å) lies 13.3 meV per Co higher. An order that turns over less often, as with two layers up and two down, or unevenly, as with one spin in four, lies closer to parallel spins, at +7.2 meV per Co with the full k-points, but isn't counted as the best other state. The list leaves out further states, from +16.3 up."]}}